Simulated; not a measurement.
{"formula": "TbNiSb", "space_group": "F-43m", "property": "dielectric response", "method": {"name": "r²SCAN perturbation theory, at 0 K", "program": "our DFT code", "known_error": "In our tests against measurements, in r²SCAN, electronic permittivities over 5, in transition metals' compounds, were typically 16% too high (12 crystals), and static ones under 20 in those compounds were 13% off (10, mostly measured at room temperature), but no tested crystal had 4f in the core without being an oxide."}, "notes": ["In our tests on crystals that have gaps under 1.5 eV and no Pb or Bi, the electronic permittivity was up to 40% off.", "The indices and the reflectance, at normal incidence, hold well below the gap and above the vibrations, and the polarisability is by Clausius and Mossotti's relation.", "The listed frequencies are harmonic, at Γ and transverse, with each degenerate set given once. Stability away from Γ wasn't calculated.", "The static permittivity is for a cell that keeps its shape, so it leaves out any part from a piezoelectric strain.", "The values leave out spin–orbit coupling.", "The remaining notes are on the crystal's structure and ground state.", "Tb is calculated as trivalent, with its 4f electrons held in the core, so their moment and levels are left out. Its PAW file is pslibrary's, regenerated with an added f projector that was set by agreement with VASP.", "The ground state's values with spin–orbit coupling are our DFT code's without it, plus the changes that VASP finds in r²SCAN, since our DFT code can't add it with our PAW files that hold 4f electrons in the core."], "caution": "Some of these results are doubtful; see the notes after them.", "structure": {"cell": {"a": 6.333}, "sites": [["Tb", "4a", 0, 0, 0], ["Ni", "4c", 0.25, 0.25, 0.25], ["Sb", "4b", 0.5, 0.5, 0.5]], "relaxed_in": "r²SCAN", "starting_structure": "a measured one from the Crystallography Open Database"}, "values": {"static_permittivity": 19.9, "electronic_permittivity": 16.9, "ionic_permittivity": 2.97, "refractive_index": 4.12, "principal_refractive_indices": [4.116, 4.116, 4.116], "birefringence": 0.0, "reflectance_below_the_gap": 0.371, "electronic_polarisability_Å3_per_formula_unit": 12.8, "static_permittivity_tensor": [[19.9, 0, 0], [0, 19.9, 0], [0, 0, 19.9]], "electronic_permittivity_tensor": [[16.9, 0, 0], [0, 16.9, 0], [0, 0, 16.9]], "born_charges_e": [{"site": "Tb", "mean": 2.08}, {"site": "Ni", "mean": -2.24}, {"site": "Sb", "mean": 0.17}], "infrared_active_frequencies_cm-1": [161, 172], "permittivity_that_each_adds": [0.02, 2.95], "other_optical_frequencies_cm-1": [], "highest_polar_longitudinal_frequency_cm-1": 186}, "ground_state": {"method": "r²SCAN", "program": "our DFT code", "energy_above_hull_meV_per_atom": 0, "magnetic_order_without_4f_moments": "none"}, "notes_on_the_results": {"notes": ["The k-mesh may be coarse for the vibrations. It wasn't refined further, since a small error in their forces would change the static permittivity by under 4%.", "The least direct gap is only 1.33 eV in r²SCAN, whose gaps are usually too narrow, so the electronic permittivity and the figures that grow with it may be too large. In our tests r²SCAN's ε∞ was 7% above measurement in GaAs, but 29% in Cu₂O, whose band edge has d states.", "Of the 2.97 that the ions add to the mean permittivity, 2.95 comes from the vibration at 172 cm⁻¹ (kinetic energy 72% Ni and 28% Tb). The polar vibrations' mean frequency, weighted by what each adds and taken over inverse squares, is 172 cm⁻¹.", "The lowest optical vibration's kinetic energy is 64% Sb, 26% Tb and 10% Ni, and the highest one's 72% Ni and 28% Tb.", "The remaining notes are on the crystal's structure and ground state.", "Learned potentials relaxed some other structures of this formula and put them higher, and DFT didn't calculate them, so one may still be lower.", "Without spin–orbit coupling, a narrow gap in r²SCAN of a compound of Sb, Te, Hg or Tl can be too wide as well as too narrow."]}, "run_times": {"this_property": ["Our DFT code, r²SCAN DFPT Γ-point phonons, permittivity and Born charges with their ground state (3 atoms, 7×7×7 k-mesh, 10×10×10 non-uniform k-mesh for the field's response in a reduced basis): 3.6 min on 4 vCPUs (Intel Xeon)."]}}